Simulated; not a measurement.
{"formula": "Mn2Fe", "space_group": "Cm", "property": "electric field gradients and quadrupole couplings", "method": {"name": "r²SCAN", "program": "dft", "known_error": "In our tests on 74 crystals, none a known magnet or with a U, 83 quadrupole couplings lay typically 10% from the measured ones, but small ones can be far off, and in four salts with nearly degenerate d orbitals Fe's Mössbauer splittings were mostly 1.6 to 3 times too large."}, "notes": ["The gradients are for atoms at rest. Vzz is the tensor's principal value of largest size. A coupling is the size of eQVzz/h, for the isotope's tabulated quadrupole moment Q (Stone, IAEA, INDC(NDS)-0833, 2021). A site's number counts its element's sites in the structure's order.", "The gradients are those of the magnetic state, whose order, uneven filling of the orbitals or slight distortion can give a site a gradient or an asymmetry that the structure's symmetry forbids. Where it makes a site's atoms differ, the largest is given. An NQR line leaves out the hyperfine field of that order, which would split it.", "The remaining notes are on the crystal's structure and ground state.", "r²SCAN puts the magnetic metals Cr, Fe and Co too low in energy beside many of their compounds, so one that has been made can seem unstable, most of all where that element is among its competing phases.", "r²SCAN can give a metal moments that are too large, or that the real one lacks, and can choose the wrong order.", "r²SCAN's large moments on Mn made several metals' volumes over 5% too large in our tests."], "caution": "Some of these results are doubtful; see the notes after them.", "values": {"sites": {"Mn1": {"Vzz_1e21_V_per_m2": 2.5, "asymmetry": 0.79, "Vzz_axis": "at 67° to its shortest bond (to Fe)", "isotope": "55Mn", "quadrupole_coupling_size_MHz": 19.9, "highest_NQR_line_MHz": 5.45}, "Mn2": {"Vzz_1e21_V_per_m2": -3.07, "asymmetry": 0.65, "Vzz_axis": "at 85° to its shortest bond (to Mn)", "isotope": "55Mn", "quadrupole_coupling_size_MHz": 24.5, "highest_NQR_line_MHz": 6.87}, "Mn3": {"Vzz_1e21_V_per_m2": 1.19, "asymmetry": 0.53, "Vzz_axis": "along b", "isotope": "55Mn", "quadrupole_coupling_size_MHz": 9.54, "highest_NQR_line_MHz": 2.73}, "Mn4": {"Vzz_1e21_V_per_m2": -3.41, "asymmetry": 0.61, "Vzz_axis": "along c (towards a neighbouring Fe)", "isotope": "55Mn", "quadrupole_coupling_size_MHz": 27.2, "highest_NQR_line_MHz": 7.68}, "Fe1": {"Vzz_1e21_V_per_m2": 2.71, "asymmetry": 0.31}, "Fe2": {"Vzz_1e21_V_per_m2": 2.09, "asymmetry": 0.89}}}, "structure": {"cell": {"a": 8.969, "b": 3.197, "c": 5.713, "beta": 108.33}, "sites": [["Mn", "2a", 0, 0, 0], ["Mn", "2a", 0.0034, 0, 0.5067], ["Mn", "2a", 0.3364, 0, 0.6762], ["Mn", "2a", 0.6724, 0, 0.3535], ["Fe", "2a", 0.3251, 0, 0.1591], ["Fe", "2a", 0.6728, 0, 0.8613]], "relaxed_in": "r²SCAN", "starting_structure": "a calculated one from the Alexandria database"}, "ground_state": {"method": "r²SCAN", "program": "dft", "energy_above_hull_meV_per_atom": 51, "magnetic_order": "antiferromagnetic"}, "notes_on_the_results": {"notes": ["By Löwdin's projections, Mn1's d orbitals hold 5.71 electrons, and dxy + dx²−y² − (dxz + dyz)/2 − dz² is +0.04, with z along the axis of Vzz; Mn2's d orbitals hold 5.71 electrons, and dxy + dx²−y² − (dxz + dyz)/2 − dz² is −0.07, with z along the axis of Vzz; Mn4's d orbitals hold 5.69 electrons, and dxy + dx²−y² − (dxz + dyz)/2 − dz² is −0.03, with z along the axis of Vzz. These counts move charge from anions to cations, so they compare only between sites with like neighbours, and to about 0.03 electron. A positive imbalance makes Vzz more positive, but uneven p orbitals, which aren't counted, often outweigh it.", "At Fe1 and Fe2, a coarser mesh of k-points may change the gradient by up to a quarter, or by 0.04 × 10²¹ V/m² where it is small.", "Where the asymmetry is near 1, Vzz's sign and axis say little.", "The remaining notes are on the crystal's structure and ground state.", "The crystal's relaxation moved far from the starting structure."]}, "run_times": {"this_property": ["r²SCAN single point with electric field gradients, 2 runs (12 atoms, spin-polarised): 55 s (576 k-points) and 2.1 min (1,200 k-points) on 16 vCPUs (AMD EPYC).", "r²SCAN single point (12 atoms, 576 k-points, spin-polarised): 65 s on 16 vCPUs (AMD EPYC).", "Together these used 66 vCPU-minutes."]}}